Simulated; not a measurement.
{"formula": "Ba6Au3P", "space_group": "P2_1/c", "property": "electric field gradients and quadrupole couplings", "method": {"name": "r²SCAN", "program": "dft", "known_error": "These runs use's own PAW data, which differ from the ground state's."}, "notes": ["The gradients are for atoms at rest. Vzz is the tensor's principal value of largest size. A coupling is the size of eQVzz/h, for the isotope's tabulated quadrupole moment Q (Stone, IAEA, INDC(NDS)-0833, 2021). A site's number counts its element's sites in the structure's order.", "Spin–orbit coupling is left out, which can move the gradients at and beside Au. In our tests it moved some heavy elements' by next to nothing, and Bi's in Bi₂Se₃ by over half."], "caution": "Some of these results are doubtful; see the notes after them.", "structure": {"cell": {"a": 7.97, "b": 8.695, "c": 14.25, "beta": 122.65}, "sites": [["Ba", "4e", 0.1092, 0.1773, 0.426], ["Ba", "4e", 0.2504, 0.6906, 0.423], ["Ba", "4e", 0.4075, 0.0541, 0.2566], ["Au", "2a", 0, 0, 0], ["Au", "4e", 0.1889, 0.1048, 0.7395], ["P", "2d", 0.5, 0, 0.5]], "relaxed_in": "r²SCAN", "starting_structure": "a calculated one from the Alexandria database"}, "values": {"sites": {"Ba1": {"Vzz_1e21_V_per_m2": -13.6, "asymmetry": 0.24, "isotope": "137Ba", "quadrupole_coupling_size_MHz": 77.5, "highest_NQR_line_MHz": 39.1}, "Ba2": {"Vzz_1e21_V_per_m2": -14.4, "asymmetry": 0.33, "isotope": "137Ba", "quadrupole_coupling_size_MHz": 81.9, "highest_NQR_line_MHz": 41.7}, "Ba3": {"Vzz_1e21_V_per_m2": -12.4, "asymmetry": 0.59, "isotope": "137Ba", "quadrupole_coupling_size_MHz": 70.9, "highest_NQR_line_MHz": 37.5}, "Au1": {"Vzz_1e21_V_per_m2": 11.6, "asymmetry": 0.71, "Vzz_axis": "at 14° to its shortest bond (to Ba)", "isotope": "197Au", "quadrupole_coupling_size_MHz": 153, "highest_NQR_line_MHz": 82.9}, "Au2": {"Vzz_1e21_V_per_m2": 12.6, "asymmetry": 0.92, "Vzz_axis": "at 17° to its shortest bond (to Ba)", "isotope": "197Au", "quadrupole_coupling_size_MHz": 166, "highest_NQR_line_MHz": 94.0}, "P": {"Vzz_1e21_V_per_m2": -1.08, "asymmetry": 0.14}}}, "ground_state": {"method": "r²SCAN", "program": "dft", "energy_above_hull_meV_per_atom": 61, "magnetic_order": "none"}, "notes_on_the_results": {"notes": ["By Löwdin's projections in the DFT code, Au1's d orbitals hold 9.71 electrons, and dxy + dx²−y² − (dxz + dyz)/2 − dz² is +0.01, with z along the axis of Vzz; Au2's d orbitals hold 9.74 electrons, and dxy + dx²−y² − (dxz + dyz)/2 − dz² is +0.01, with z along the axis of Vzz. These counts move charge from anions to cations, so they compare only between sites with like neighbours, and to about 0.03 electron. A positive imbalance makes Vzz more positive, but uneven p orbitals, which aren't counted, often outweigh it.", "The gradient at Au1 and Au2 is less sure than the known error says. Those of linear gold(I) were 11 to 38% too small, and those of square-planar gold(III) up to 1.9 mm/s off, most of all where the measured one is near zero.", "At Ba1, Ba2, Ba3 and P, a coarser mesh of k-points may change the gradient by up to a quarter, or by 0.04 × 10²¹ V/m² where it is small.", "Where the asymmetry is near 1, Vzz's sign and axis say little."]}, "run_times": {"this_property": ["r²SCAN single point with electric field gradients (20 atoms, 252 k-points): 2.2 min on 16 vCPUs (Intel Xeon).", "r²SCAN single point with electric field gradients on a coarser k-mesh as a check (20 atoms, 120 k-points): 2.0 min on 4 vCPUs (Intel Xeon).", "r²SCAN single point (20 atoms, 120 k-points): 62 s on 16 vCPUs (Intel Xeon).", "Together these used 59 vCPU-minutes."]}}